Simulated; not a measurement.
{"formula": "MgGa5O8", "space_group": "F-43m", "property": "optical response and colour of a metal", "method": {"name": "r²SCAN", "program": "dft", "known_error": "In our tests on 21 metals, its reflectance near 633 nm missed the measured one by 4 percentage points in the median, but by 19 to 28 in copper, TiN and AuAl₂, and in an earlier test by 38 in VN."}, "notes": ["The spectrum is that of independent particles, without local fields or spin–orbit coupling. The free electrons' damping isn't calculated, but taken as 0.1 eV. The transitions between bands are smeared by 0.1 eV, and their lifetimes, which would smooth peaks and dips, are left out.", "A reflectance is a flat surface's at normal incidence, and the colour is that of its mirror reflection in daylight. They and ε are means over polarisations. The film is free-standing and has that mean ε, and the sunlight is AM1.5G. The sphere is far smaller than the wavelength, and a value for a range is a mean over photon energy. The dip is the lowest clear local minimum from 390 to 750 nm, and its place is only rough.", "The lowest plasmon is taken as the first energy at which ε₁ rises through zero with an ε₂ under 2, or under 5 if that zero is sharp. The strongest peak of energy loss can lie far higher."], "values": {"unscreened_plasma_energy_of_free_electrons_eV": 2.84, "lowest_plasmon_eV": 1.16, "interband_onset_eV": 1.28, "width_of_clear_window_above_plasmon_eV": 0.12, "reflectance_percent": {"450 nm": 4, "550 nm": 3, "633 nm": 19, "650 nm": 22}, "permittivity_at_633_nm": {"ε1": 0.0, "ε2": 1.8}, "dip_in_reflectance": {"wavelength_nm": 520, "reflectance_percent": 2}, "interband_ε2": {"0.5 eV": 0.0, "0.75 eV": 0.0, "1 eV": 0.0, "1.25 eV": 0.5, "1.5 eV": 3.9, "2 eV": 1.5, "3 eV": 0.56, "5 eV": 0.12}, "plasmonic_quality_−ε1/ε2_at_633_nm": 0.0, "colour_CIELAB": {"L*": 30, "a*": 34, "b*": 12, "C*": 36}, "sunlight_absorbed_by_an_opaque_piece_percent": 73, "daylight_through_a_10_nm_film_percent": 91, "absorption_of_a_small_sphere_in_water_um2_per_um3": {"400 to 700 nm": 10, "700 to 1350 nm": 23}, "mean_interband_ε2_from_800_to_2500_nm": 0.89}, "structure": {"cell": {"a": 8.416}, "sites": [["Mg", "4a", 0, 0, 0], ["Ga", "4c", 0.25, 0.25, 0.25], ["Ga", "16e", 0.6265, 0.6265, 0.6265], ["O", "16e", 0.386, 0.386, 0.386], ["O", "16e", 0.8632, 0.8632, 0.8632]], "relaxed_in": "r²SCAN", "starting_structure": "a calculated one from the Alexandria database"}, "ground_state": {"method": "r²SCAN", "program": "dft", "energy_above_hull_meV_per_atom": 117, "magnetic_order": "none"}, "notes_on_the_results": {"notes": ["With the transitions between bands, the lowest plasmon lies at 1.16 eV, where the mean ε₁ rises through zero and ε₂, with the free electrons' part, is 0.54.", "Up to 8 eV, the mean ε₂ of the transitions between bands has local peaks of 3.7 at 1.5 eV, 0.80 at 5.8 eV and 2.8 at 7.1 eV. It first reaches 1 at 1.28 eV. It stays under 1 from the plasmon up to 1.28 eV, which is a clear window of 0.12 eV.", "Between 0.5 and 5 eV, a small sphere of it in water absorbs with its most prominent peak at 0.96 eV, where its cross-section for each volume is 114 μm² per μm³ and ε is −3.5 + 0.90i. The sphere's plasmon needs ε₁ near −3.5 and a small ε₂.", "The remaining notes are on the crystal's structure and ground state.", "The ground state's Fermi level lies about 2.5 eV above a gap of about 2.8 eV, with 1 electron between them for every 14 atoms, and about 0.7 eV below a gap of about 0.4 eV, with 1 hole between them for every 14 atoms."]}, "run_times": {"this_property": ["r²SCAN single point with independent-particle optics (14 atoms, 432 k-points, 50 empty bands): 2.6 min on 4 vCPUs (AMD EPYC)."]}}